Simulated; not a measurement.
{"formula": "C14H12N4O2S", "space_group": "P-1", "property": "electric field gradients and quadrupole couplings", "method": {"name": "r²SCAN+rVV10", "program": "dft", "known_error": "In our tests on 74 crystals, 83 quadrupole couplings of various elements lay typically 10% from the measured ones, and within 25% four times in five, though small ones can be far off."}, "notes": ["The gradients are for atoms at rest. Vzz is the tensor's principal value of largest size. A coupling is the size of eQVzz/h, for the isotope's tabulated quadrupole moment Q (Stone, IAEA, INDC(NDS)-0833, 2021). A site's number counts its element's sites in the structure's order.", "Our tests had no ²H, and no ¹⁴N in a molecule. Where water or a CH₃, NH₃ or NH₄ group turns, a measured coupling is an average, and can be far smaller.", "The remaining notes are on the crystal's structure and ground state.", "In a crystal of molecules, the gap in r²SCAN+rVV10 was typically 35 to 45% narrower than by G₀W₀ in our tests."], "caution": "Some of these results are doubtful; see the notes after them.", "values": {"sites": {"C1": {"Vzz_1e21_V_per_m2": -1.92, "asymmetry": 0.58}, "C2": {"Vzz_1e21_V_per_m2": 2.04, "asymmetry": 0.05}, "C3": {"Vzz_1e21_V_per_m2": -2.28, "asymmetry": 0.23}, "C4": {"Vzz_1e21_V_per_m2": 1.19, "asymmetry": 0.78}, "C5": {"Vzz_1e21_V_per_m2": 3.39, "asymmetry": 0.52}, "C6": {"Vzz_1e21_V_per_m2": 2.15, "asymmetry": 0.14}, "C7": {"Vzz_1e21_V_per_m2": -2.16, "asymmetry": 0.35}, "C8": {"Vzz_1e21_V_per_m2": -1.44, "asymmetry": 0.52}, "C9": {"Vzz_1e21_V_per_m2": 3.06, "asymmetry": 0.32}, "C10": {"Vzz_1e21_V_per_m2": 1.41, "asymmetry": 0.69}, "C11": {"Vzz_1e21_V_per_m2": 1.99, "asymmetry": 0.35}, "C12": {"Vzz_1e21_V_per_m2": 3.66, "asymmetry": 0.08}, "C13": {"Vzz_1e21_V_per_m2": 2.49, "asymmetry": 0.07}, "C14": {"Vzz_1e21_V_per_m2": -3.48, "asymmetry": 0.13}, "H1": {"Vzz_1e21_V_per_m2": 2.66, "asymmetry": 0.06, "isotope": "2H", "quadrupole_coupling_size_MHz": 0.184, "highest_NQR_line_MHz": 0.141}, "H2": {"Vzz_1e21_V_per_m2": 2.64, "asymmetry": 0.04, "isotope": "2H", "quadrupole_coupling_size_MHz": 0.182, "highest_NQR_line_MHz": 0.138}, "H3": {"Vzz_1e21_V_per_m2": 2.95, "asymmetry": 0.06, "isotope": "2H", "quadrupole_coupling_size_MHz": 0.204, "highest_NQR_line_MHz": 0.156}, "H4": {"Vzz_1e21_V_per_m2": 2.9, "asymmetry": 0.07, "isotope": "2H", "quadrupole_coupling_size_MHz": 0.2, "highest_NQR_line_MHz": 0.154}, "H5": {"Vzz_1e21_V_per_m2": 2.9, "asymmetry": 0.06, "isotope": "2H", "quadrupole_coupling_size_MHz": 0.2, "highest_NQR_line_MHz": 0.153}, "H6": {"Vzz_1e21_V_per_m2": 2.62, "asymmetry": 0.05, "isotope": "2H", "quadrupole_coupling_size_MHz": 0.181, "highest_NQR_line_MHz": 0.138}, "H7": {"Vzz_1e21_V_per_m2": 2.81, "asymmetry": 0.03, "isotope": "2H", "quadrupole_coupling_size_MHz": 0.194, "highest_NQR_line_MHz": 0.148}, "H8": {"Vzz_1e21_V_per_m2": 2.9, "asymmetry": 0.08, "isotope": "2H", "quadrupole_coupling_size_MHz": 0.2, "highest_NQR_line_MHz": 0.154}, "H9": {"Vzz_1e21_V_per_m2": 2.9, "asymmetry": 0.07, "isotope": "2H", "quadrupole_coupling_size_MHz": 0.2, "highest_NQR_line_MHz": 0.154}, "H10": {"Vzz_1e21_V_per_m2": 2.92, "asymmetry": 0.2, "isotope": "2H", "quadrupole_coupling_size_MHz": 0.202, "highest_NQR_line_MHz": 0.161}, "H11": {"Vzz_1e21_V_per_m2": 2.58, "asymmetry": 0.25, "isotope": "2H", "quadrupole_coupling_size_MHz": 0.179, "highest_NQR_line_MHz": 0.145}, "H12": {"Vzz_1e21_V_per_m2": 2.92, "asymmetry": 0.06, "isotope": "2H", "quadrupole_coupling_size_MHz": 0.202, "highest_NQR_line_MHz": 0.154}, "O1": {"Vzz_1e21_V_per_m2": 11.8, "asymmetry": 0.89, "isotope": "17O", "quadrupole_coupling_size_MHz": 7.31, "highest_NQR_line_MHz": 1.97}, "O2": {"Vzz_1e21_V_per_m2": 13.9, "asymmetry": 0.56, "isotope": "17O", "quadrupole_coupling_size_MHz": 8.61, "highest_NQR_line_MHz": 2.45}, "N1": {"Vzz_1e21_V_per_m2": -8.23, "asymmetry": 0.6, "Vzz_axis": "at 90° to its shortest bond (to N)", "isotope": "14N", "quadrupole_coupling_size_MHz": 4.07, "highest_NQR_line_MHz": 3.67}, "N2": {"Vzz_1e21_V_per_m2": -9.0, "asymmetry": 0.94, "Vzz_axis": "at 42° to its shortest bond (to C)", "isotope": "14N", "quadrupole_coupling_size_MHz": 4.45, "highest_NQR_line_MHz": 4.38}, "N3": {"Vzz_1e21_V_per_m2": -8.37, "asymmetry": 0.99, "isotope": "14N", "quadrupole_coupling_size_MHz": 4.14, "highest_NQR_line_MHz": 4.13}, "N4": {"Vzz_1e21_V_per_m2": -8.02, "asymmetry": 0.74, "Vzz_axis": "at 87° to the line to its nearest atom, an H", "isotope": "14N", "quadrupole_coupling_size_MHz": 3.96, "highest_NQR_line_MHz": 3.71}, "S": {"Vzz_1e21_V_per_m2": 16.1, "asymmetry": 0.51, "isotope": "33S", "quadrupole_coupling_size_MHz": 27.0, "highest_NQR_line_MHz": 14.1}}}, "structure": {"cell": {"a": 5.538, "b": 8.955, "c": 13.981, "alpha": 75.69, "beta": 84.12, "gamma": 75.97}, "sites": [["C", "2i", 0.0305, 0.3455, 0.1341], ["C", "2i", 0.0562, 0.1643, 0.0376], ["C", "2i", 0.0525, 0.5466, 0.7135], ["C", "2i", 0.1075, 0.4378, 0.1962], ["C", "2i", 0.1348, 0.7599, 0.3604], ["C", "2i", 0.1753, 0.2169, 0.1037], ["C", "2i", 0.1799, 0.7467, 0.9815], ["C", "2i", 0.2128, 0.4498, 0.5813], ["C", "2i", 0.3109, 0.9746, 0.382], ["C", "2i", 0.3146, 0.8568, 0.3313], ["C", "2i", 0.331, 0.067, 0.7693], ["C", "2i", 0.339, 0.952, 0.7176], ["C", "2i", 0.4807, 0.07, 0.3582], ["C", "2i", 0.4964, 0.8378, 0.2535], ["H", "2i", -0.0018, 0.7827, 0.4196], ["H", "2i", 0.1097, 0.5576, 0.1527], ["H", "2i", 0.1432, 0.0651, 0.0053], ["H", "2i", 0.1709, 0.989, 0.4413], ["H", "2i", 0.1913, 0.0847, 0.8281], ["H", "2i", 0.3001, 0.3826, 0.217], ["H", "2i", 0.2048, 0.8779, 0.7364], ["H", "2i", 0.315, 0.76, 0.0277], ["H", "2i", 0.3624, 0.1635, 0.1279], ["H", "2i", 0.38, 0.6691, 0.2294], ["H", "2i", 0.4763, 0.5946, 0.555], ["H", "2i", 0.4745, 0.1602, 0.3982], ["O", "2i", 0.2564, 0.3733, 0.5165], ["O", "2i", 0.509, 0.7292, 0.2004], ["N", "2i", 0.0345, 0.4404, 0.6596], ["N", "2i", 0.1388, 0.649, 0.3154], ["N", "2i", 0.2263, 0.6212, 0.676], ["N", "2i", 0.3214, 0.5627, 0.5945], ["S", "2i", 0.2546, 0.5981, 0.919]], "relaxed_in": "r²SCAN+rVV10", "starting_structure": "a measured one from the Crystallography Open Database"}, "ground_state": {"method": "r²SCAN+rVV10", "program": "dft", "energy_above_hull_meV_per_atom": 265, "magnetic_order": "none"}, "notes_on_the_results": {"notes": ["By Löwdin's projections, N1's p orbital along the axis of Vzz holds 1.52 electrons, and the two across it 1.14 each on average; N2's p orbital along the axis of Vzz holds 1.53 electrons, and the two across it 1.14 each on average; N3's p orbital along the axis of Vzz holds 1.53 electrons, and the two across it 1.12 each on average. These counts move charge from anions to cations, so they compare only between sites with like neighbours, and to about 0.03 electron. In our tests such counts followed large changes of a gradient, but not always those of about 10%.", "Where the asymmetry is near 1, Vzz's sign and axis say little.", "The remaining notes are on the crystal's structure and ground state.", "Its volume ends 7% smaller than in the measured structure from which it began. The calculation leaves out thermal and zero-point expansion."]}, "run_times": {"this_property": ["r²SCAN+rVV10 single point with electric field gradients (66 atoms, 72 k-points): 60 s on 16 vCPUs (Intel Xeon).", "r²SCAN+rVV10 single point (66 atoms, 72 k-points): 82 s on 16 vCPUs (Intel Xeon).", "Together these used 38 vCPU-minutes."]}}